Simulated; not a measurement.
{"formula": "LaCrRuP2", "space_group": "I-4m2", "property": "altermagnetism and spin splitting", "method": {"name": "r²SCAN", "program": "dft", "known_error": "Its classing of a given order agreed with a second analysis for all 137 antiferromagnets in our tests, so it is as sure as the calculated order and structure."}, "notes": ["The remaining notes are on the crystal's structure and ground state.", "r²SCAN puts the magnetic metals Cr, Fe and Co too low in energy beside many of their compounds, so one that has been made can seem unstable, most of all where that element is among its competing phases.", "r²SCAN can give a metal moments that are too large, or that the real one lacks, and can choose the wrong order."], "values": {"is_altermagnet": false, "largest_spin_moment_within_a_sphere_μB": 2.54}, "structure": {"cell": {"a": 3.955, "c": 11.35}, "sites": [["La", "2a", 0, 0, 0], ["Cr", "2c", 0, 0.5, 0.25], ["Ru", "2d", 0, 0.5, 0.75], ["P", "4e", 0, 0, 0.3609]], "relaxed_in": "r²SCAN", "starting_structure": "a calculated one from the Alexandria database"}, "ground_state": {"method": "r²SCAN", "program": "dft", "energy_above_hull_meV_per_atom": 57, "magnetic_order": "antiferromagnetic"}, "notes_on_the_results": {"notes": ["In the calculated order, spins are parallel out to 5.59 Å, and opposed in all of the Cr–Cr pairs at 6.33 Å and in none at 7.91 Å. The real crystal's pattern can be another.", "It isn't an altermagnet, since a translation takes one spin's atoms to the other's, which makes the two spins' bands the same at every k-point. None of the orders that were searched is one."]}}